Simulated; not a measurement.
{"material": "Fm-3m HfB₁₂(111) on Fm-3m Ir(111)", "family": "joints between two conductors", "design": {"substrate": "Ir", "film": "HfB12", "fit": 1}, "method": "One abrupt interface between two stoichiometric slabs in vacuum, at 0 K, with the film strained to the substrate. Indices are on the axes of each space group's standard setting. Each crystal was relaxed beforehand in r²SCAN+rVV10 in VASP. The learned potential PET-MAD ranked its faces and endings, and with D3 chose the arrangement, and but for magnetic metals and some other magnets set the film's thinning and inner displacements and each slab's far face, which DFT holds as they are. r²SCAN+rVV10 in our DFT code (PAW, 480 eV, dipole correction) relaxed up to 6 Å on each side of the interface, and the same atoms of each slab alone, for up to three pairs of endings. The values are those of the pair with the highest work of separation less the cost of its two cuts, which is the potential's less what the bare slabs gain in DFT.", "check_against_measurements": {"summary": "The works were compared with published values for 30 pairs. The 6 pairs of solid elements, whose values rest on estimated surface energies, were 0.27 J/m² off (root mean square), but the 24 of a metal on a carbide, nitride or boride, mostly measured as liquid drops and then raised by 28% (the median by which the solid metals' calculated surface energies exceed their liquids' measured surface tensions), were 1.3 J/m² too high on average, and their differences hardly beat predicting none (1.15 against 1.26 J/m²). The work functions of 41 faces, nearly all of elements, were 0.31 eV off, and 0.11 eV too low on average. Works between other compounds, and the distance, are unchecked. About a fifth of the library was added after this comparison: most of its magnets, ordered alloys and semimetals, every crystal of over 24 atoms, and those with Pr, Nd or a noble gas.", "properties": {"work of separation": {"bar": "missed, with an error in a change of 1.18 J/m², against a bar of 0.45 and 1.44 for predicting no change", "least_change_taken_as_resolved": "1.45 J/m²"}, "contact potential": {"bar": "missed, with an error in a change of 0.41 eV, against a bar of 0.30 and 0.82 for predicting no change", "least_change_taken_as_resolved": "0.45 eV"}}}, "warnings": ["Nothing tests how far the two crystals would react in time, or whether this interface could be grown. Other faces, endings or oxygen contents can give very different values."], "substrate": {"formula": "Ir", "space_group": "Fm-3m", "lattice_lengths_A": [3.833, 3.833, 3.833], "face": "(111)", "cells_in_the_ending": 1, "outer_planes_before_relaxing": "Ir, Ir at 2.2 Å", "bare_work_function_eV": 5.63}, "film": {"formula": "HfB12", "space_group": "Fm-3m", "lattice_lengths_A": [7.364, 7.364, 7.364], "face": "(111)", "cells_in_the_ending": 1, "outer_planes_before_relaxing": "B₆, B₃ at 1.4 Å, Hf at 2.1 Å, B₃ at 2.8 Å", "on_the_relaxed_bare_face": "each element's outermost atom lies at a depth of 0.0 Å for B and 2.3 Å for Hf", "note": "The lattice lengths are the unstrained crystal's, and the bare levels the strained film's.", "bare_work_function_eV": 6.18}, "fit": "1 cell of HfB₁₂(111) on 4 of Ir(111), with [01-1] along [10-1], in 25.4 Å² and 63 atoms; the film is strained by +4.1% and +4.1% in the plane and −0.8% along its normal", "values": {"work_of_separation_J_per_m2": 5.77, "shortest_distance_across_A": 2.12, "contact_potential_eV": 0.55}, "standard_errors": {"work_of_separation_J_per_m2": 0.05, "contact_potential_eV": 0.44, "shortest_distance_across_A": 0.02}, "definitions": {"work_of_separation_J_per_m2": "The energy to part the interface into two relaxed slabs, with the film still strained.", "shortest_distance_across_A": "The shortest distance between an atom of the substrate and one of the film.", "contact_potential_eV": "The film's work function less the substrate's, on the bare faces that join.", "standard_errors": "Rough allowances for tied endings, a field in a slab, charge in r²SCAN's bands or a semimetal's gap on the k-mesh. They aren't statistical, and leave out the method's own error."}, "search": ["the learned potential PET-MAD, with D3's dispersion, relaxed 32 placings of 2 pairs of endings, and has a work of separation of 5.70 J/m² for this one", "HfB₁₂ ends, before relaxing and in one cell of its face, in B₆, B₃ at 1.4 Å, Hf at 2.1 Å, B₃ at 2.8 Å"], "other_endings": ["in the same DFT with HfB₁₂ ending in B₃, Hf at 0.7 Å, B₃ at 1.4 Å, B₆ at 2.8 Å, which ranks 0.08 J/m² behind: contact potential −0.33 eV and work of separation 5.68 J/m², with a bare work function of 5.31 eV for HfB₁₂ and B–Ir nearest across (its joined cell's furthest atom, of B, moved 0.53 Å; less sure, for the start of a reaction or of mixing)", "another pair of endings ties with the first, in this ranking or in the potential's alone, so its values could have come first"], "bonding": "shortest distance across 2.12 Å (B–Ir, the film's atom first); contacts within 1.17 times their covalent radii and 0.7 Å of both atoms' shortest: B–Ir 47.2 per nm² at 2.12–2.26 Å", "structure": {"cell_A": [[5.42, 0.0, 0.0], [-2.71, 4.694, 0.0], [0.0, 0.0, 38.4]], "symbols": "Ir Ir Ir Ir Ir Ir Ir Ir Ir Ir Ir Ir Ir Ir Ir Ir Ir Ir Ir Ir Ir Ir Ir Ir B B B Hf B B B B B B B B B B B B Hf B B B B B B B B B B B B Hf B B B B B B B B B", "substrate_atoms": 24, "positions_from_the_learned_potential_A": [[1.36, 0.78, 7.19], [0.0, 1.56, 9.36], [0.0, 0.0, 11.56], [1.36, 0.78, 13.78], [-0.02, 1.56, 15.99], [5.4, 0.02, 18.32], [0.0, 3.13, 7.19], [-1.35, 3.91, 9.36], [-1.36, 2.35, 11.56], [0.0, 3.13, 13.78], [-1.35, 3.91, 16.01], [4.03, 2.35, 18.32], [4.07, 0.78, 7.19], [2.71, 1.56, 9.36], [2.71, -0.0, 11.56], [4.08, 0.78, 13.79], [2.7, 1.57, 15.99], [2.69, 0.04, 18.32], [2.71, 3.13, 7.19], [1.36, 3.91, 9.36], [1.36, 2.35, 11.56], [2.72, 3.12, 13.78], [1.35, 3.93, 15.98], [1.32, 2.37, 18.2], [-0.09, 4.2, 31.2], [-0.92, 2.8, 31.16], [0.7, 2.82, 31.21], [5.14, 0.05, 30.31], [2.56, 0.65, 30.01], [3.44, 2.2, 30.04], [1.67, 2.2, 30.01], [1.6, 3.25, 28.52], [3.44, 0.07, 28.52], [0.7, 1.65, 28.56], [4.37, 1.66, 28.56], [1.61, 0.08, 28.56], [3.44, 3.26, 28.55], [2.54, 2.72, 27.1], [1.62, 1.15, 27.11], [3.45, 1.15, 27.1], [-0.17, 3.24, 26.45], [2.54, 3.75, 25.78], [0.74, 0.63, 25.78], [4.34, 0.63, 25.78], [4.33, 1.7, 24.34], [3.47, 3.21, 24.34], [3.41, 0.1, 24.34], [1.67, 0.11, 24.34], [1.63, 3.21, 24.34], [0.75, 1.7, 24.33], [-0.17, 1.18, 22.87], [1.61, 4.27, 22.87], [-1.97, 4.28, 22.87], [2.59, 1.65, 22.55], [-0.17, 2.21, 21.5], [0.73, 3.75, 21.5], [-1.17, 3.82, 21.41], [1.28, 0.3, 20.02], [0.12, 1.66, 19.82], [3.1, 3.45, 20.02], [1.34, 3.77, 19.82], [3.86, 1.96, 20.45], [2.94, 0.39, 20.45]], "relaxed_positions_A": [[1.36, 0.78, 7.19], [0.0, 1.56, 9.36], [0.0, 0.0, 11.56], [1.35, 0.79, 13.77], [-0.02, 1.57, 15.97], [5.38, 0.02, 18.32], [0.0, 3.13, 7.19], [-1.35, 3.91, 9.36], [-1.36, 2.35, 11.56], [-0.01, 3.13, 13.78], [-1.37, 3.92, 15.97], [4.01, 2.36, 18.26], [4.07, 0.78, 7.19], [2.71, 1.56, 9.36], [2.71, 0.0, 11.56], [4.07, 0.78, 13.78], [2.69, 1.57, 15.97], [2.67, 0.04, 18.26], [2.71, 3.13, 7.19], [1.36, 3.91, 9.36], [1.36, 2.35, 11.56], [2.71, 3.13, 13.77], [1.34, 3.93, 15.97], [1.31, 2.38, 18.18], [-0.26, 4.29, 31.14], [-1.09, 2.89, 31.09], [0.53, 2.91, 31.15], [4.97, 0.14, 30.25], [2.39, 0.74, 29.95], [3.27, 2.29, 29.97], [1.49, 2.29, 29.95], [1.43, 3.34, 28.46], [3.27, 0.16, 28.46], [0.53, 1.74, 28.5], [4.2, 1.75, 28.49], [1.44, 0.17, 28.5], [3.27, 3.35, 28.49], [2.37, 2.81, 27.04], [1.45, 1.24, 27.05], [3.28, 1.24, 27.04], [-0.34, 3.33, 26.38], [2.37, 3.84, 25.71], [0.57, 0.72, 25.71], [4.17, 0.72, 25.72], [4.16, 1.79, 24.28], [3.29, 3.3, 24.28], [3.24, 0.19, 24.27], [1.5, 0.2, 24.27], [1.45, 3.3, 24.27], [0.58, 1.79, 24.27], [-0.28, 1.22, 22.83], [1.51, 4.33, 22.83], [-2.08, 4.33, 22.8], [2.2, 1.86, 22.3], [-0.22, 2.24, 21.47], [0.66, 3.76, 21.47], [-1.23, 3.84, 21.4], [1.28, 0.3, 20.01], [0.11, 1.69, 19.79], [3.09, 3.44, 20.01], [1.3, 3.75, 19.79], [3.84, 1.93, 20.4], [2.96, 0.4, 20.4]], "largest_force_eV_per_A": 0.045}, "run_times": ["structure search with the learned potential PET-MAD and D3 (63 atoms): 240 s on 16 vCPUs (AMD EPYC).", "r²SCAN+rVV10 relaxation of a slab in our DFT code, 5 runs (24 to 63 atoms): 57 to 338 s each on 16 vCPUs (Intel Xeon).", "r²SCAN+rVV10 single point of a slab in our DFT code, 5 runs (24 to 63 atoms): 39 to 289 s each on 16 vCPUs (Intel Xeon)."]}